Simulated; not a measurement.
{"material": "A free film of polar orthorhombic (Pca2₁) HfO2 with (101) faces, 8 layers of cations thick, in a 1×2 cell, at its crystal's own lattice, with 1 × (OH⁻ added on the polarisation's positive face and H⁺ added on its negative one) in the cell", "series": ["A free film of polar orthorhombic (Pca2₁) HfO2 with (101) faces, 8 layers of cations thick, in a 1×2 cell, at its crystal's own lattice. What changes is what cancels the polarisation's bound charge.", "A free film of a compound in the phase polar orthorhombic (Pca2₁) with (101) faces, 8 layers of cations thick, in a 1×2 cell, at its crystal's own lattice, with 1 × (OH⁻ added on the polarisation's positive face and H⁺ added on its negative one) in the cell. What changes is the compound.", "A free film of polar orthorhombic (Pca2₁) HfO2 with (101) faces, 8 layers of cations thick, in a 1×2 cell, at its crystal's own lattice, with n × (OH⁻ added on the polarisation's positive face and H⁺ added on its negative one) in the cell. What changes is the number n."], "method": "Plane-wave PAW DFT in VASP 6.6.1, with static nuclei and a 600 eV cutoff, on a neutral periodic film of Hf32O65H2 with 14 Å of vacuum and a dipole correction. It was cut from the crystal's r²SCAN+rVV10 structure (indexed on a cell of 5.225, 5.015 and 5.038 Å at 90.0°, 90.0° and 90.0°), with a face of 5.015 × 14.516 Å at 90.0°. Energies are on a 2×1 k-mesh that is shifted off Γ. Levels are on a 2×1 one with Γ, which can miss a band's edge, and so are HSE06's energies, as differences from r²SCAN+rVV10's. One-shot HSE06 is HSE06's energy and levels on r²SCAN+rVV10's orbitals, without self-consistency. There is no vibrational energy, substrate or electrode. The learned potential PET-MAD, with an electrostatic term of ours, relaxed 793 arrangements of a face on 1 cut of the crystal, with the inside held, and then 48 whole films. It also relaxed 1 start made from the forms that like films take at another thickness or strain, in a smaller cell or in a like compound. With steps from PET-MAD, r²SCAN+rVV10 relaxed 4 structures, and this is the lowest that keeps the phase. The others ended +0.01, +0.02 and +0.19 eV from it. No larger cell was searched, and no other phase unless this film or a like one fell into it. Its cations were cut only as they can be in the face's smallest cell. Every atom was free, with no symmetry. The other functionals' values are single points on that structure and on its crystal's. By our own marks, a film keeps its phase if at most a twentieth of its middle layers' bonds break, as few are new, and as vectors they lie within 0.35 Å of the crystal's on average. A bond that moves by over 1.2 Å counts as broken.", "known_errors": ["We have no measured energy for this sort of ending.", "The crystals' ionisation energies in HSE06, one-shot or self-consistent, against 9 from photoemission on oxides and GaN: 7% off on average (our mark is 10%), and 3 are too large in size; the changes between them are 71% off (mark 50%), and 24 of 27 go the right way. This missed our marks.", "A search with twice the effort, from another seed, found a lower form, by over 0.02 J/m², in 3 of 34 films with an ending or moved ions that keep their phase. The largest gain was 0.09 J/m², or 8% of their mean surface energy.", "The records give the forms so found, but a film with no such start may have missed as much.", "With hydrogen on the faces, the levels depend on which of several nearly tied arrangements is lowest. In 33 of our first 94 watered films with several forms, those within 0.1 eV of each other differed by over 0.5 eV in the vacuum's step, and by up to 1.9 eV, or 30% of an ionisation energy.", "In PBEsol, Quantum ESPRESSO's energies for each area differ from VASP's by 1.1% on average, in 82 of our bare films.", "On average over the 348 of our bare HfO2 films that had both, one-shot HSE06 differs from self-consistent HSE06 by 0.3% in the energy for each area, +0.05 eV (+0.6%) in the ionisation energy and +0.13 eV (+2.5%) in the gap.", "Another code, our DFT code, with its own PAW files, puts the polar, antipolar and tetragonal crystals' r²SCAN+rVV10 energies over the monoclinic's within 2.1 meV per cation of VASP's, and within 3.5%."], "doubts": ["Some of these results are doubtful; see the notes after them."], "thickness_at_the_crystal's_density_nm": 1.45, "r²SCAN+rVV10_phase": "Of the 162 bonds that its middle has as cut, it has broken 1, and it has made 1 new. As vectors they lie 0.13 Å from the crystal's. The coordination there is 6.7. So it keeps its phase.", "energies": {"about": "The film's energy over that of its crystal and the gases, for the area of its two faces, so it's their mean. The cell takes up 1 H2O, as free molecules at 0 K.", "excess_energy_J_per_m2": {"r²SCAN+rVV10": 1.92, "r²SCAN": 1.67, "PBEsol": 1.569, "LDA": 1.773, "one-shot HSE06": 1.538, "spread_as_percent_of_the_main_value": 20}, "the_compound's_usual_phase": "monoclinic (P2₁/c)", "the_film's_energy_over_that_phase's_crystal_and_the_gases_meV_per_cation": {"r²SCAN+rVV10": 590.0, "r²SCAN": 536.0, "PBEsol": 505.7, "LDA": 552.0, "one-shot HSE06": 508.5}, "its_own_crystal's_part_of_that_meV_per_cation": {"r²SCAN+rVV10": 44.8, "r²SCAN": 61.7, "PBEsol": 60.0, "LDA": 48.6, "one-shot HSE06": 71.9}, "energy_of_the_change_from_the_bare_film_eV": {"for": "each pair of charges", "r²SCAN+rVV10": -4.085, "r²SCAN": -3.889, "PBEsol": -3.637, "LDA": -3.936, "one-shot HSE06": -3.574, "methods_agree_on_the_sign": "yes"}}, "r²SCAN+rVV10_stress": {"about": "The film's stress beyond its crystal's, as the mean of its two faces. It's positive where a face would shrink, and x is along the cell's first axis.", "excess_stress_N_per_m": {"xx": -1.34, "yy": 3.52, "xy": -0.67}}, "r²SCAN+rVV10_polarisation": {"the_crystal's_bound_charge_by_formal_charges": "1.82 e on each face of the cell (40 μC/cm²), positive on the bottom", "opposite_charge_of_the_moved_ions_e": 1, "cations'_mean_shift_against_the_anions_along_x_y_and_the_normal_A": {"in_the_crystal": [0.0, -0.199, -0.207], "in_the_film's_middle": [0.001, -0.188, -0.15]}, "about_that_shift": "The film's is the crystal's, plus the mean change in each middle cation's offset from the centre of the 8 anions that are its nearest in the unstrained crystal.", "that_shift_in_the_middle_along_the_crystal's_as_percent_of_it": 83}, "levels_eV": {"the_top's_vacuum_over_the_bottom's": {"r²SCAN+rVV10": 0.93, "r²SCAN": 0.93, "PBEsol": 0.86, "LDA": 0.87}, "about_the_edges": "Against the vacuum beside each face. The film's own edges are its last filled and first empty levels, wherever in the film they lie. The crystal's edges are those of the bulk, placed by the mean potential at the middle layers' cations, so they leave out surface states and confinement.", "the_film's_own_edges": {"r²SCAN+rVV10": {"top": {"ionisation_energy": 6.23, "electron_affinity": 3.12}, "bottom": {"ionisation_energy": 5.3, "electron_affinity": 2.19}, "gap": 3.11}, "one-shot HSE06": {"top": {"ionisation_energy": 7.0, "electron_affinity": 2.84}, "bottom": {"ionisation_energy": 6.07, "electron_affinity": 1.91}, "gap": 4.16}}, "the_crystal's_edges": {"r²SCAN+rVV10": {"top": {"ionisation_energy": 7.11, "electron_affinity": 2.2}, "bottom": {"ionisation_energy": 6.18, "electron_affinity": 1.27}, "gap": 4.91}, "one-shot HSE06": {"top": {"ionisation_energy": 7.86, "electron_affinity": 1.71}, "bottom": {"ionisation_energy": 6.93, "electron_affinity": 0.78}, "gap": 6.15}}, "change_in_the_crystal's_ionisation_energy_from_the_bare_film_as_the_faces'_mean": {"r²SCAN+rVV10": -0.14, "one-shot HSE06": -0.13, "methods_agree_on_the_sign": "yes"}}, "r²SCAN+rVV10_structure": {"about": "Coordinations are Hoppe's effective ones, with their weighted bond lengths. An anion's charge is Bader's, with its hydrogens'. A face's anions are those down to 1.2 Å under its outer layer of cations.", "space_group_within_0.05_A": "P1", "its_cut_leaves_two_like_faces": false, "the_crystal": {"coordination": 6.8, "bond_A": 2.131, "bader_charge_e": 2.66, "anions": ["8 O on 3 cations at 2.10 Å, -1.32 e", "8 O on 4 cations at 2.17 Å, -1.34 e"]}, "layers_of_cations_from_the_top": {"coordination": [5.0, 6.3, 6.7, 6.7, 6.7, 6.7, 6.4, 5.3], "bond_A": [2.066, 2.113, 2.13, 2.128, 2.127, 2.128, 2.122, 2.064], "bader_charge_e": [2.59, 2.65, 2.67, 2.66, 2.66, 2.66, 2.64, 2.59]}, "spacings_between_them_A": [1.608, 1.93, 1.813, 1.824, 1.809, 1.946, 1.516], "their_changes_from_the_crystal's_percent": [-11.3, 6.4, 0.0, 0.6, -0.3, 7.3, -16.4], "each_face's_anions_and_any_foreign_ones_inside": {"top": ["3 O on 2 cations at 1.98 Å, -1.24 e", "6 O on 3 cations at 2.12 Å, -1.31 e", "1 OH on 2 cations at 2.22 Å, -0.70 e"], "bottom": ["3 O on 2 cations at 2.00 Å, -1.27 e", "5 O on 3 cations at 2.12 Å, -1.32 e", "1 OH on 2 cations at 2.22 Å, -0.68 e"]}, "cell_A": [[5.015, 0.0, 0.0], [0.0, 14.516, 0.0], [0.0, 0.0, 29.0]], "fractional_positions": {"H": "0.0793 0.9844 0.7587; 0.8415 0.1017 0.2413", "O": "0.8875 0.9864 0.7550; 0.8720 0.4902 0.7521; 0.5469 0.2331 0.7277; 0.5633 0.7364 0.7254; 0.0396 0.2957 0.7217; 0.0591 0.8013 0.7202; 0.4606 0.9976 0.7172; 0.4445 0.4990 0.7140; 0.0572 0.1111 0.6875; 0.0450 0.6132 0.6835; 0.4538 0.3631 0.6593; 0.4529 0.8650 0.6591; 0.9210 0.9271 0.6580; 0.9209 0.4253 0.6577; 0.5259 0.1270 0.6550; 0.5209 0.6260 0.6546; 0.9410 0.2447 0.6235; 0.9382 0.7466 0.6230; 0.5400 0.9966 0.5974; 0.5371 0.4934 0.5967; 0.0679 0.0560 0.5943; 0.0607 0.5528 0.5922; 0.4704 0.7550 0.5915; 0.4782 0.2559 0.5889; 0.0653 0.8759 0.5602; 0.0678 0.3737 0.5589; 0.4626 0.6234 0.5345; 0.4658 0.1253 0.5331; 0.9297 0.6846 0.5313; 0.5341 0.8852 0.5310; 0.9366 0.1847 0.5299; 0.5392 0.3849 0.5273; 0.9284 0.0057 0.4987; 0.9397 0.5042 0.4946; 0.5353 0.7546 0.4728; 0.0660 0.8153 0.4693; 0.5494 0.2531 0.4690; 0.4571 0.0138 0.4674; 0.4674 0.5151 0.4662; 0.0744 0.3150 0.4654; 0.0721 0.6358 0.4363; 0.0805 0.1365 0.4342; 0.4593 0.8852 0.4108; 0.9276 0.9484 0.4095; 0.4627 0.3855 0.4067; 0.5360 0.6469 0.4025; 0.9315 0.4459 0.4024; 0.5581 0.1340 0.4004; 0.9289 0.7641 0.3745; 0.0063 0.2755 0.3591; 0.5011 0.2631 0.3459; 0.5369 0.5178 0.3456; 0.0585 0.0750 0.3454; 0.0598 0.5805 0.3432; 0.4611 0.7809 0.3406; 0.5237 0.0028 0.3377; 0.0596 0.8987 0.3148; 0.9976 0.4172 0.2970; 0.4760 0.3934 0.2839; 0.9015 0.7271 0.2819; 0.3817 0.1470 0.2801; 0.4287 0.6447 0.2789; 0.8731 0.2288 0.2772; 0.8555 0.0511 0.2629; 0.3641 0.8989 0.2480", "Hf": "0.7131 0.6021 0.7198; 0.7080 0.1092 0.7180; 0.7343 0.3820 0.7175; 0.7283 0.8718 0.7150; 0.2475 0.2422 0.6722; 0.2511 0.7386 0.6696; 0.2671 0.0022 0.6538; 0.2629 0.5010 0.6529; 0.7309 0.8655 0.5997; 0.7340 0.3643 0.5995; 0.7305 0.6341 0.5923; 0.7340 0.1366 0.5907; 0.2664 0.9980 0.5377; 0.2671 0.4949 0.5366; 0.2649 0.7622 0.5304; 0.2727 0.2626 0.5276; 0.7328 0.6268 0.4747; 0.7386 0.1231 0.4730; 0.7291 0.8928 0.4689; 0.7395 0.3930 0.4642; 0.2656 0.7558 0.4135; 0.2894 0.2503 0.4111; 0.2630 0.5248 0.4051; 0.2748 0.0242 0.4015; 0.7468 0.8868 0.3558; 0.7275 0.3840 0.3457; 0.7255 0.6604 0.3356; 0.7215 0.1429 0.3257; 0.2169 0.2801 0.2951; 0.2812 0.5171 0.2933; 0.2360 0.0118 0.2838; 0.2500 0.7860 0.2814"}}, "notes_on_the_results": {"doubts": ["By formal charges, the crystal's polarisation and any moved ions leave over 11 μC/cm² on each face. So its energy and stress include those of the field and the changed polarisation throughout it, and aren't its faces' own.", "The bare film that its change counts from is only metastable, 0.27 J/m² over one that has left the phase, in r²SCAN+rVV10."]}, "run_times": ["a crystal's r²SCAN+rVV10 relaxation in VASP, with steps from PET-MAD, 6 runs (12 atoms): 264 to 519 s each on 8 vCPUs (AMD EPYC).", "a search of the faces with the learned potential PET-MAD, 5 runs (48 to 99 atoms): 256 to 965 s each on 16 vCPUs (AMD EPYC, Intel Xeon).", "a film's r²SCAN+rVV10 relaxation in VASP, with steps from PET-MAD, 4 runs (99 atoms): 854 to 1,895 s each on 32 vCPUs (AMD EPYC, Intel Xeon).", "relaxations with the learned potential PET-MAD, 6 runs (48 to 99 atoms): 52 to 105 s each on 8 vCPUs (AMD EPYC, Intel Xeon).", "a film's single points in VASP, in r²SCAN+rVV10, r²SCAN, PBEsol and the LDA, with Bader's charges by critic2 (99 atoms): 1,987 s on 32 vCPUs (AMD EPYC).", "a film's one-shot HSE06 single point in VASP, after one in r²SCAN+rVV10 (99 atoms): 1,237 s on 32 vCPUs (AMD EPYC).", "a crystal's single points in VASP, in r²SCAN+rVV10, r²SCAN, PBEsol and the LDA, with Bader's charges by critic2, 2 runs (12 to 24 atoms): 176 to 234 s each on 16 vCPUs (AMD EPYC).", "a crystal's one-shot HSE06 single point in VASP, after one in r²SCAN+rVV10 (24 atoms): 243 s on 16 vCPUs (AMD EPYC).", "a crystal's single points in VASP, in r²SCAN+rVV10, r²SCAN, PBEsol and the LDA, with Bader's charges by critic2, 2 runs (12 atoms): 183 to 257 s each on 8 vCPUs (AMD EPYC).", "a crystal's one-shot HSE06 single point in VASP, after one in r²SCAN+rVV10, 3 runs (12 atoms): 124 to 227 s each on 8 vCPUs (AMD EPYC).", "a crystal's r²SCAN+rVV10 relaxation in VASP, with steps from PET-MAD, 3 runs (12 to 24 atoms): 415 to 482 s each on 16 vCPUs (AMD EPYC).", "a film's r²SCAN+rVV10 relaxation in VASP, with steps from PET-MAD, 4 runs (48 atoms): 435 to 1,307 s each on 16 vCPUs (AMD EPYC, Intel Xeon).", "a film's single points in VASP, in r²SCAN+rVV10, r²SCAN, PBEsol and the LDA, with Bader's charges by critic2 (48 atoms): 699 s on 16 vCPUs (AMD EPYC).", "a film's one-shot HSE06 single point in VASP, after one in r²SCAN+rVV10 (48 atoms): 461 s on 16 vCPUs (Intel Xeon).", "a film's HSE06 single point in VASP, after one in r²SCAN+rVV10 (48 atoms): 3,034 s on 32 vCPUs (Intel Xeon).", "a crystal's HSE06 single point in VASP, after one in r²SCAN+rVV10 (12 atoms): 751 s on 32 vCPUs (AMD EPYC).", "a molecule's r²SCAN+rVV10 relaxation in VASP, and its single points in the other functionals (3 atoms): 457 s on 16 vCPUs (AMD EPYC)."]}